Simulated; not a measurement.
{"title": "The residual resistivity of amorphous W65P35", "composition, at.%": {"W": 65.0, "P": 35.0}, "series": ["The residual resistivity of amorphous W–P"], "method": "The Kubo–Greenwood formula, summed by our own script on the levels and velocities of plane-wave PAW DFT in VASP 6.6.1, in r²SCAN, PBEsol and LDA, all on structures that PBEsol relaxed at 400 eV on 2×2×2 k-points. Each method has one self-consistent run on each cell, on 8 other inequivalent k-points, at 400 eV, with a Gaussian smearing of 0.1 eV and the PBE PAW datasets P and W. The runs have no spin, and no moments were tried. A periodic cell conducts perfectly by itself, so each one's conductivity, as a mean over directions, was summed with an added scattering rate η of 0.1 to 0.5 eV (a Lorentzian's half width), and fitted to 1/(ρ + aη) + cη. The result is the cells' mean ρ, and the extrapolation is our own. The atoms are at rest, so it leaves out phonons, as well as grain boundaries, surfaces, spin–orbit coupling and localisation beyond the cell.", "structures found by": "Three glasses of 140 atoms in a cube were quenched on the learned potential PET-MAD-XS, which has no spin, with every mass set to 40 u. Each random packing was held at 4200 K for 4 ps, cooled to 1260 K at a fixed volume, in 20 ps, and then further at zero pressure. The learned potential PET-MAD relaxed its atoms, and PBEsol then relaxed those and its volume. That is a far faster quench than any real one, and a deposited film may be less dense, differently ordered, partly crystalline or of several phases.", "our tests": "We haven't tested the size of the glass's cell, or the speed of its quench.", "lab check": "This method missed its lab check on glasses. r²SCAN (or PBEsol, for one with moments) was off by a factor of 1.5 on average, where our limit for passing is 1.35, against the measured resistivities of 14 amorphous alloys of transition metals with Si, Al or N. It was too low for 12 of them, and sevenfold too low for the richest in Si. It also put two of Ti with Si in the wrong order, among three pairs that differ only in composition. All were of two elements, only one had N, and none had Cu, Ru, Rh, Ir, B, C, O or two transition metals.", "results": {"r²SCAN": {"the residual resistivity, in µΩ·cm": 175, "the same from each cell alone, µΩ·cm": [183, 166, 177], "the same from η of 0.2 to 0.6 eV, µΩ·cm": 173, "states at the Fermi level, per eV and atom": 0.51}, "PBEsol": {"the residual resistivity, in µΩ·cm": 168, "the same from each cell alone, µΩ·cm": [175, 162, 169], "the same from η of 0.2 to 0.6 eV, µΩ·cm": 166, "states at the Fermi level, per eV and atom": 0.56}, "LDA": {"the residual resistivity, in µΩ·cm": 167, "the same from each cell alone, µΩ·cm": [173, 161, 168], "the same from η of 0.2 to 0.6 eV, µΩ·cm": 165, "states at the Fermi level, per eV and atom": 0.56}}, "the methods' range, as % of their mean": 5, "each element's rough share of the states at the Fermi level within the atoms' spheres, in r²SCAN, %": {"W": 95, "P": 5}, "the relaxed cells, in PBEsol": {"density, g/cm³": 14.5, "shortest and typical distance from an atom of the first element to the nearest of the second, Å": {"P–P": [2.27, 2.83], "P–W": [2.28, 2.39], "W–W": [2.53, 2.67]}}, "the first cell": {"vectors, Å": [[12.782, 0.0, 0.0], [0.0, 12.782, 0.0], [0.0, 0.0, 12.782]], "atoms, Å": [["P", 5.28, 11.45, 5.72], ["P", 9.62, 7.28, 12.64], ["P", 9.92, 3.62, 3.31], ["P", 6.36, 6.69, 8.74], ["P", 4.99, 6.46, 6.17], ["P", 2.97, 9.64, 7.51], ["P", 4.84, 10.21, 1.05], ["P", 1.55, 12.43, 11.83], ["P", 0.55, 6.99, 8.19], ["P", 7.33, 0.94, 4.76], ["P", 1.63, 7.42, 4.73], ["P", 11.33, 6.1, 5.49], ["P", 4.69, 10.7, 10.6], ["P", 11.28, 12.23, 7.55], ["P", 7.49, 6.32, 2.75], ["P", 12.71, 7.26, 2.1], ["P", 4.29, 1.8, 2.03], ["P", 0.83, 4.31, 10.88], ["P", 7.65, 8.44, 0.15], ["P", 11.85, 10.89, 0.26], ["P", 9.02, 10.29, 1.76], ["P", 2.41, 11.77, 5.78], ["P", 3.75, 3.34, 7.52], ["P", 3.45, 2.23, 4.79], ["P", 9.99, 3.65, 9.29], ["P", 9.07, 10.27, 11.35], ["P", 10.57, 0.49, 11.38], ["P", 3.12, 6.48, 9.29], ["P", 11.69, 9.07, 9.4], ["P", 7.93, 3.32, 1.2], ["P", 6.17, 6.6, 0.02], ["P", 11.55, 4.91, 0.19], ["P", 3.09, 5.32, 11.94], ["P", 0.31, 7.64, 11.41], ["P", 7.8, 9.6, 3.55], ["P", 10.5, 6.93, 2.73], ["P", 5.73, 3.72, 10.64], ["P", 7.75, 1.22, 9.08], ["P", 6.26, 0.16, 12.07], ["P", 12.13, 9.13, 5.97], ["P", 1.9, 11.09, 1.38], ["P", 9.7, 6.46, 9.33], ["P", 12.58, 3.09, 4.67], ["P", 4.01, 4.91, 3.02], ["P", 7.32, 3.46, 7.4], ["P", 8.83, 7.44, 6.47], ["P", 3.81, 2.58, 11.76], ["P", 11.28, 0.23, 4.37], ["P", 9.91, 2.56, 6.87], ["W", 2.78, 7.75, 11.67], ["W", 4.98, 8.99, 6.14], ["W", 8.26, 3.22, 5.23], ["W", 6.89, 7.77, 4.75], ["W", 9.3, 1.28, 3.33], ["W", 11.09, 9.19, 1.98], ["W", 5.59, 12.78, 9.66], ["W", 10.17, 12.42, 1.45], ["W", 12.03, 4.82, 2.71], ["W", 11.93, 5.2, 9.31], ["W", 1.79, 3.34, 3.32], ["W", 5.3, 10.83, 8.02], ["W", 10.16, 1.21, 8.88], ["W", 5.59, 2.84, 5.83], ["W", 12.05, 4.02, 6.96], ["W", 4.6, 8.48, 9.22], ["W", 7.74, 4.7, 9.41], ["W", 10.04, 10.29, 6.86], ["W", 12.67, 11.74, 2.59], ["W", 7.35, 4.72, 12.06], ["W", 2.81, 7.18, 6.85], ["W", 3.25, 3.98, 9.9], ["W", 8.33, 12.51, 10.95], ["W", 3.87, 0.19, 11.7], ["W", 8.83, 2.44, 11.18], ["W", 5.34, 8.74, 11.91], ["W", 3.88, 0.58, 6.93], ["W", 7.2, 8.72, 7.7], ["W", 4.09, 7.35, 4.02], ["W", 5.34, 12.47, 1.53], ["W", 10.3, 2.68, 0.88], ["W", 7.16, 5.71, 6.66], ["W", 5.81, 2.43, 0.16], ["W", 1.94, 0.87, 1.55], ["W", 1.44, 0.8, 4.42], ["W", 1.58, 2.05, 11.47], ["W", 9.73, 5.12, 7.22], ["W", 11.09, 7.59, 7.53], ["W", 1.88, 6.02, 2.81], ["W", 5.11, 6.16, 10.72], ["W", 9.27, 8.95, 9.24], ["W", 6.55, 2.38, 2.97], ["W", 6.94, 10.06, 10.16], ["W", 3.49, 4.68, 5.34], ["W", 5.25, 10.2, 3.62], ["W", 11.97, 1.43, 6.4], ["W", 6.12, 4.95, 4.3], ["W", 0.48, 3.27, 0.75], ["W", 6.59, 0.33, 6.92], ["W", 0.79, 5.19, 5.25], ["W", 0.47, 10.44, 10.9], ["W", 2.76, 11.35, 9.27], ["W", 11.53, 2.75, 11.15], ["W", 8.06, 0.95, 0.76], ["W", 0.27, 9.32, 3.7], ["W", 2.9, 11.62, 3.38], ["W", 7.35, 10.83, 0.25], ["W", 10.71, 11.29, 9.7], ["W", 5.63, 2.38, 8.69], ["W", 2.65, 9.54, 5.01], ["W", 0.24, 10.56, 8.1], ["W", 9.09, 5.68, 4.42], ["W", 3.05, 8.97, 2.16], ["W", 1.73, 4.86, 7.92], ["W", 10.07, 10.97, 4.02], ["W", 3.92, 6.6, 1.08], ["W", 0.71, 9.08, 0.65], ["W", 12.12, 1.76, 2.68], ["W", 10.2, 8.32, 4.73], ["W", 0.04, 0.18, 9.97], ["W", 9.78, 5.13, 11.38], ["W", 12.36, 0.62, 0.16], ["W", 5.95, 4.79, 1.64], ["W", 2.89, 10.37, 12.12], ["W", 8.21, 11.6, 8.36], ["W", 4.96, 0.46, 4.19], ["W", 3.13, 3.76, 1.02], ["W", 1.69, 2.67, 6.39], ["W", 6.06, 8.13, 1.96], ["W", 12.77, 11.37, 5.48], ["W", 9.36, 5.27, 1.43], ["W", 1.8, 8.63, 9.48], ["W", 7.52, 12.0, 2.94], ["W", 1.0, 5.93, 0.28], ["W", 11.06, 9.04, 11.69], ["W", 9.31, 0.22, 6.02], ["W", 2.96, 1.3, 9.22], ["W", 7.64, 10.55, 5.77], ["W", 0.43, 2.59, 8.91], ["W", 7.77, 7.2, 10.73], ["W", 1.19, 0.16, 7.52]]}, "run_times": ["melting and quenching, on the learned potential PET-MAD-XS, 3 runs (140 atoms): 1,306 to 1,311 s each on 4 vCPUs (AMD EPYC).", "relaxations with the learned potential PET-MAD, and not DFT, 3 runs (140 atoms): 24 to 46 s each on 4 vCPUs (AMD EPYC).", "PBEsol relaxation, in VASP, 3 runs (140 atoms): 1,294 to 3,995 s each on 32 vCPUs (AMD EPYC).", "r²SCAN single point with optical matrix elements, in VASP, 3 runs (140 atoms): 1,003 to 1,394 s each on 32 vCPUs (AMD EPYC).", "PBEsol single point with optical matrix elements, in VASP, 3 runs (140 atoms): 619 to 944 s each on 32 vCPUs (AMD EPYC).", "LDA single point with optical matrix elements, in VASP, 3 runs (140 atoms): 642 to 961 s each on 32 vCPUs (AMD EPYC, Intel Xeon)."]}